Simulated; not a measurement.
{"formula": "YAu", "space_group": "Pm-3m", "property": "relaxed structure and ground state", "method": {"name": "PBE+D3", "program": "dft", "in_general": "The crystal is relaxed with density functional theory in a plane-wave PAW code, using PBE+D3, with spin. That is PBE, a GGA functional, with the D3(BJ) correction for dispersion forces. DFT starts from a learned potential's guess (PET-MAD or PET-OMat) where that lies near the starting structure, and from the starting structure too where the guess goes far. A few collinear magnetic orders are tried wherever a moment survives, and the relaxation keeps the starting symmetry unless such an order lowers it. All this is at 0 K, for perfectly ordered crystals, without zero-point energy, spin–orbit coupling or a Hubbard U."}, "values": {"volume_Å3_per_atom": 22.54, "density_g_per_cm3": 10.53, "formation_energy_eV_per_atom": -0.869, "band_gap_eV": 0.0, "magnetic_order": "none"}, "structure": {"cell": {"a": 3.559}, "sites": [["Y", "1a", 0, 0, 0], ["Au", "1b", 0.5, 0.5, 0.5]], "relaxed_in": "PBE+D3", "starting_structure": "a measured one from the Crystallography Open Database", "before_relaxation": {"space_group": "Pm-3m", "cell": {"a": 3.559}, "sites": [["Y", "1a", 0, 0, 0], ["Au", "1b", 0.5, 0.5, 0.5]]}}, "measured": ["Measured at an unlisted temperature: a = 3.559 Å (Chao et al., Journal of Applied Physics, 1963; COD 1510318). The relaxed volume is the same."], "notes_on_the_results": {"notes": ["Relaxed YAu: space group Pm-3m, 2 atoms in the primitive cell, 22.54 Å³ per atom, 10.53 g/cm³", "Neighbours: Y has 8 Au at 3.08 Å and 6 Y at 3.56 Å. Au has 8 Y at 3.08 Å and 6 Au at 3.56 Å.", "Formation energy: −0.869 eV per atom, from hcp Y (space group P6_3/mmc) and fcc Au (space group Fm-3m).", "Magnetism: no moments. No lower state came from starting with parallel or opposed spins.", "Band gap (PBE+D3): none, so it is a metal. The density of states at the Fermi level, averaged over about 0.1 eV, is 0.57 per eV per atom."]}, "run_times": {"this_calculation": ["PBE+D3 single point, 10 runs: from 1 s (2 atoms, 256 k-points, spin-polarised) to 4 s (4 atoms, 686 k-points, spin-polarised, light settings) on 4 vCPUs (AMD EPYC), summing to 19 s.", "PBE+D3 relaxation, 2 runs (2 atoms): 4 s (2,048 k-points, 5 steps) and 4 s (4,394 k-points, 4 steps) on 4 vCPUs (AMD EPYC).", "PBE+D3 single point with band energies (2 atoms, 11×11×11 k-mesh, bands at 176 k-points): 2 s on 4 vCPUs (AMD EPYC).", "s-dftd3, D3 dispersion energies at several volumes (2 atoms): 2 s on 4 vCPUs (Intel Xeon).", "Together these used 2.1 vCPU-minutes."]}}